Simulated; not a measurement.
{"formula": "KCu2Se2", "space_group": "I4/mmm", "property": "orbital make-up of the electronic states", "method": {"name": "r²SCAN, with Löwdin's projections of the states", "program": "our DFT code", "known_error": "In our tests on 61 crystals, our DFT code and VASP agreed within 0.05 eV on a centre and 1 point on a share nine times in ten, but another choice of orbitals often changes a share by 10 to 60% of itself, and typically moves a centre by 0.1 eV, or by 0.3 for an early metal's d and 0.7 for a metal's p."}, "notes": ["Our DFT code projects the states on free atoms' orbitals, made orthogonal by Löwdin's method, and our own script averages over energy, so counts and shares are approximate.", "A shell's centre is the mean energy of the middle 80% of its filled states, over all its element's atoms, and its marks are the means around their 10% and 90% points. Its count includes its share of the bonds, so a formally empty shell has one too.", "Energies are from the Fermi level, and states are counted down to −12 eV, or −17 for K 3p and Se 4p. A shell may have gaps between its marks, so its centre is a mean and needn't be a level. Weight in a distant band can pull a mark far out, and the centre too.", "Densities of states are of both spins, and are converged to about 5%, except beside narrow peaks and in dips. Those at the Fermi level are averaged over about 0.1 eV, so beside a steep edge they take in its tail.", "The empty d shell of K isn't projected on, though those of Ca, Sr and Ba are. So the other atoms' figures take in part of that weight, and can read up to about a fifth higher than they would beside one of those three.", "The rest of the states lies in shells that aren't named, such as most elements' outer s, or in no orbital, as between the atoms. Most metals' empty p shells aren't projected on, so their neighbours' counts and shares take in part of that weight.", "These states are calculated without spin–orbit coupling, which would split Se 4p."], "structure": {"cell": {"a": 3.916, "c": 13.97}, "sites": [["K", "2a", 0, 0, 0], ["Cu", "4d", 0, 0.5, 0.25], ["Se", "4e", 0, 0, 0.3555]], "relaxed_in": "r²SCAN", "starting_structure": "a measured one from the Crystallography Open Database"}, "values": {"filled_shells": {"K 3p": {"electrons_per_atom": 6.0, "centre_eV": -14.37, "lower_mark_eV": -14.6, "upper_mark_eV": -14.1}, "Cu 3d": {"electrons_per_atom": 9.7, "centre_eV": -2.33, "lower_mark_eV": -3.9, "upper_mark_eV": -0.8}, "Se 4p": {"electrons_per_atom": 5.0, "centre_eV": -3.21, "lower_mark_eV": -5.2, "upper_mark_eV": -0.5}}, "states_at_the_fermi_level_per_eV_per_atom": 0.52, "mean_states_per_eV_per_atom_in_ranges_from_the_fermi_level": {"−1.5 to 0 eV": 0.9, "−0.3 to 0 eV": 0.65, "0 to 0.3 eV": 0.43, "0 to 1.5 eV": 0.13}, "shares_at_the_fermi_level_percent": {"Se 4p": 58, "Cu 3d": 38, "the rest": 4}, "states_at_the_fermi_level_per_eV_per_atom_of_its_element": {"Cu 3d": 0.49, "Se 4p": 0.75}}, "ground_state": {"method": "r²SCAN", "program": "our DFT code", "energy_above_hull_meV_per_atom": 0, "magnetic_order": "none"}, "notes_on_the_results": {"notes": ["Within 1.5 eV of the Fermi level the density of states, per eV and atom and averaged over about 0.1 eV, is highest (1.33) at −0.75 eV. It stays above half of that from −1.23 to −0.18 eV. Within 1.5 eV of the Fermi level it is lowest (0.000) at +1.35 eV.", "The remaining notes are on the crystal's structure and ground state.", "The crystal's relaxation began in space group Fmmm with 5 atoms in the primitive cell, and ended within 0.03 Å of the higher symmetry of space group I4/mmm."]}, "run_times": {"this_property": ["Our DFT code, r²SCAN single point with density of states (5 atoms, 10×10×10 k-mesh, 17×17×17 k-mesh for the density of states): 11 s on 16 vCPUs (AMD EPYC)."]}}